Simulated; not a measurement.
{"formula": "AgBS2", "space_group": "R3c", "property": "vacancy", "of": {"defect": "B vacancy", "charge": 0}, "method": {"name": "r²SCAN supercell, relaxed in a fixed cell", "program": "dft", "known_error": "In 25 pure metals the vacancy's energy was 0.3 eV from the measured one on average and up to 1.1 eV off, and five vacancies other than O's in compounds with a gap were 0.2 to 1.1 eV too low; no alloy or metallic compound was checked, and of magnetic compounds only two oxides, whose O vacancies were 0.3 and 0.9 eV too high."}, "notes": ["Only the neutral defect was calculated, though in a crystal with a gap a charged one may cost less.", "The remaining notes are on the crystal's structure and ground state.", "r²SCAN puts Cu's and Ag's filled d levels too high, so such a compound's gap is typically 0.6 to 1.1 eV too narrow, and can close."], "caution": "The crystal's structure or ground state is in some doubt; see the notes after the results.", "values": {"formation_energy_with_its_atom_put_in_its_element_eV": null, "element_as": null, "change_of_net_moment_muB": null}, "structure": {"cell": {"a": 15.517, "c": 7.322}, "sites": [["Ag", "18b", 0.0131, 0.4686, 0], ["B", "18b", 0.021, 0.1208, 0.6265], ["S", "18b", 0.0429, 0.2461, 0.6417], ["S", "18b", 0.131, 0.0229, 0.1217]], "relaxed_in": "r²SCAN", "starting_structure": "a guess, made by putting other elements into another crystal's structure, and relaxing or resizing it with learned potentials"}, "ground_state": {"method": "r²SCAN", "program": "dft", "energy_above_hull_meV_per_atom": 0, "magnetic_order": "none"}, "notes_on_the_results": {"notes": ["Its energy isn't settled. Of the 47 atoms over 5.0 Å away, it moves 1 by more than the 0.5 Å that is allowed. The largest such move is Ag's 1.00 Å, so the supercell may be too small for it, or the crystal unstable. In a supercell of 72 atoms that repeats every 10.2 Å, the calculation gave 2.56 eV for the vacancy, against α-rhombohedral B (space group R-3m). The cell's net moment changed by 1.00 μB. A lone vacancy's energy in this crystal may be very different, so nothing here counts as a value. A learned potential (PET-OMat) gave DFT its first guess. Six further starting structures for DFT had a new bond between two of the vacancy's anions, or one anion moved into the empty site. Those gave no clearly lower form.", "The remaining notes are on the crystal's structure and ground state.", "Only estimates put some other structures of this formula higher, so one may still be lower. They rest partly on stored DFT results in the DFT code's r²SCAN+rVV10, shifted by a fit to the scale of the DFT code's r²SCAN, and partly on a structure that a learned potential relaxed, and DFT didn't."]}, "run_times": {"this_property": ["The learned potential PET-OMat, relaxations of a supercell with a vacancy (71 atoms, 1 defect position): 70 s on 16 vCPUs (AMD EPYC).", "r²SCAN relaxation in a fixed cell, 19 runs (4 k-points): from 31 s (71 atoms, 7 steps) to 2.3 min (71 atoms, 29 steps) on 16 vCPUs (AMD EPYC), summing to 18 min.", "r²SCAN single point, 20 runs (71 atoms, spin-polarised): from 22 s (4 k-points) to 61 s (12 k-points) on 16 vCPUs (AMD EPYC), summing to 10 min.", "r²SCAN single point, 2 runs (24 atoms): 13 s (12 k-points) and 27 s (36 k-points) on 4 vCPUs (AMD EPYC).", "Together these used 8.0 vCPU-hours.", "Its runs, timed or not, include those on the perfect crystal, but not any shared ones behind its element's energy."]}}